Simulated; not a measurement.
{"material": "amorphous SiO₂/largely crystalline HfO₂ with an oxide layer of 75% Cs and 25% Pb", "family": "dipole layers between amorphous silica and largely crystalline hafnia", "design": {"dopant": "Cs", "codopant": "Pb", "share": 25}, "added_cations_1e14_per_cm2": {"Cs": 5.44, "Pb": 1.81}, "method": "Learned potentials made this structure. NEP89 quenched the two films, and PET-MAD relaxed them, and then, with every mass set to 25 u, melted the middle of the stack at 5000 K, held it at 3200 K for 4.5 ps, cooled it to 1400 K in 9 ps and then to 100 K, and relaxed it. r²SCAN at 500 eV (PAW, Γ point, dipole correction) then relaxed it for up to 12 steps, towards 0.12 eV/Å. Atoms tagged 0 stayed where the potentials put them, and those tagged 2 moved as one body. The undoped stacks' and crystalline oxides' values were calculated beforehand in the DFT code, with the same PAW files. A threshold shift is the vacuum step of a blank, which is the same stack with a layer of HfO₂, less this stack's.", "check_against_measurements": "This method missed its check: for six elements, differences between mean shifts were 0.32 V off, where 0.25 was allowed and predicting no change gives 0.44. That supports a large change's direction, and not its size. The other quantities are unchecked. No measured shift was compared for Cs. No measured shift was compared for Pb.", "limits": "There is no silicon channel, gate metal or fixed charge, and the layer was put at the interface by hand. The potentials have no explicit long-range electrostatics. PET-MAD's energies favour large dipoles more than r²SCAN's do, so it probably exaggerates differences between layers. The slab's free faces can set its gap. The melt's height is fixed by an assumed volume for each oxide, which the added thickness mostly repeats.", "note": "This is one small glass. Its step scatters from glass to glass by 0.6 to 1.2 V, depending on the layer, so only the mean of many is a prediction. A state's shares are as the DFT code divides it among the atoms, and another division would give other shares.", "zero_of_the_shifts": "The blank only adds HfO₂ to HfO₂, which should shift nothing, yet its vacuum step lies 0.26 ± 0.05 V from that of the stack with no layer, for an unknown cause. So the zero of these shifts is unsure by about that much, and those from the blank were mostly more negative than the measured ones.", "threshold_shift_of_all_cells_V": {"mean": -2.036, "standard_error": 0.105, "cells": 127, "mean_from_the_stack_with_no_layer": -1.767}, "r2SCAN": {"vacuum_step_hafnia_less_silica_eV": -0.432, "slab_gap_eV": 3.797, "highest_filled_state_shares": {"O": 0.91, "Si": 0.0, "Hf": 0.04, "Cs": 0.03, "Pb": 0.02}, "lowest_empty_state_shares": {"O": 0.39, "Si": 0.0, "Hf": 0.61, "Cs": 0.0, "Pb": 0.0}, "threshold_shift_V": -0.844, "largest_force_left_eV_per_angstrom": 0.064, "dopants": {"Cs": {"effective_coordination_number": 5.11, "oxygen_bond_angstrom": 3.031, "share_of_its_oxygens_on_Si": 0.52, "share_of_its_oxygens_on_Hf": 0.56}, "Pb": {"effective_coordination_number": 3.24, "oxygen_bond_angstrom": 2.293, "share_of_its_oxygens_on_Si": 0.33, "share_of_its_oxygens_on_Hf": 0.67}}, "Si_O_Si_bridges": 45, "oxygens_on_one_Si": 6, "O_O_bonds": 0}, "structure_from_the_learned_potentials": {"cell_angstrom": [10.5, 10.5, 30.0], "elements": "O O O O O O Si O Si Si Si O O O O O Si Si Si O O O O O O Si Si Si O O O Si O O O O Si O O O O Si O O O O Si Si O O Si Si O O Si O O O O O Si Si Si Si O O O Si O O O Si O O Hf O O Hf Hf Hf O O O Hf O O O O Hf O O O Hf O O Hf O O O O Hf O Hf O O Hf O O O O O O Hf Hf Hf O Hf Hf O O O Hf Hf O Hf O O O Hf O Hf O O O O O O O O Hf Hf O O Hf Cs O Cs Cs Pb Cs O Cs O Pb O Cs O", "tags": "0100011001001011101011011001110111101000011011110111000011000001101010102222111211211221221221212221112212222111221111111222111212112121212222111111111111111", "positions_angstrom": [[2.609, 7.785, 8.195], [4.313, 7.883, 11.368], [5.663, 5.964, 8.412], [4.306, 8.141, 6.246], [8.296, 1.01, 6.083], [7.066, 7.661, 11.908], [8.772, 2.218, 10.881], [8.242, 5.737, 7.407], [5.286, 4.387, 8.345], [9.058, 4.296, 12.974], [10.488, 8.053, 6.36], [6.395, 3.799, 7.336], [7.193, 2.019, 10.674], [2.153, 3.563, 5.626], [5.397, 3.826, 9.851], [1.225, 9.966, 9.312], [0.626, 5.768, 11.474], [8.825, 5.439, 5.92], [1.319, 8.353, 8.976], [3.838, 4.085, 7.683], [5.816, 3.881, 14.699], [2.092, 6.212, 12.084], [0.274, 1.742, 5.916], [8.982, 2.742, 12.405], [5.551, 9.478, 13.062], [6.728, 1.001, 6.413], [0.624, 3.317, 6.161], [5.511, 10.181, 14.548], [7.817, 6.726, 9.682], [9.654, 0.832, 10.681], [6.477, 1.127, 8.041], [5.687, 0.203, 9.235], [0.099, 4.738, 12.627], [6.224, 9.681, 10.439], [3.534, 2.584, 14.361], [6.797, 8.0, 7.43], [0.388, 3.561, 9.298], [1.538, 8.068, 5.842], [9.853, 0.628, 8.111], [2.889, 5.972, 6.171], [6.051, 10.086, 5.989], [2.661, 7.773, 11.771], [1.118, 2.104, 9.616], [4.785, 4.361, 5.266], [5.184, 2.797, 12.285], [0.882, 4.878, 10.104], [5.064, 2.667, 13.97], [0.234, 0.728, 9.436], [9.567, 6.902, 5.622], [9.343, 3.291, 9.785], [5.757, 8.664, 11.666], [8.18, 6.632, 11.247], [9.976, 4.324, 5.591], [4.895, 9.647, 8.311], [7.15, 6.618, 8.224], [6.222, 2.207, 5.429], [2.312, 8.729, 12.952], [9.832, 6.826, 11.327], [7.487, 4.775, 5.157], [0.604, 3.731, 7.715], [3.409, 4.463, 6.149], [5.507, 8.925, 6.992], [6.265, 3.812, 5.716], [5.645, 2.534, 10.786], [1.632, 7.832, 10.454], [0.049, 7.833, 8.012], [8.786, 4.392, 14.529], [2.859, 7.511, 6.611], [8.013, 5.205, 12.044], [9.984, 9.557, 6.011], [5.886, 1.251, 14.294], [9.77, 0.587, 6.504], [8.833, 3.558, 22.829], [1.84, 8.809, 22.836], [7.083, 10.222, 23.314], [3.583, 1.163, 24.843], [7.259, 5.304, 17.2], [1.88, 5.62, 20.374], [1.866, 2.265, 20.955], [5.335, 2.31, 24.417], [5.381, 5.381, 19.29], [7.118, 4.686, 21.156], [3.589, 8.854, 24.794], [10.082, 0.5, 19.326], [3.985, 10.009, 21.08], [1.836, 6.087, 23.026], [7.086, 6.413, 24.838], [9.181, 6.822, 19.011], [7.085, 4.972, 23.312], [1.836, 3.559, 22.831], [6.684, 2.189, 21.185], [5.338, 3.556, 22.83], [3.584, 10.222, 23.317], [7.441, 7.218, 20.887], [8.835, 8.807, 22.832], [7.441, 5.814, 19.123], [0.086, 6.413, 24.84], [5.334, 0.835, 23.028], [7.085, 1.164, 24.838], [4.615, 7.231, 16.576], [5.263, 3.837, 20.674], [3.275, 8.816, 18.243], [8.834, 2.31, 24.414], [3.586, 3.605, 24.788], [3.855, 7.45, 20.429], [1.837, 7.558, 24.418], [1.836, 0.837, 23.028], [0.084, 1.165, 24.841], [3.587, 6.411, 24.839], [3.892, 2.158, 20.9], [8.444, 4.04, 19.106], [10.31, 1.967, 20.944], [0.085, 10.224, 23.316], [3.586, 4.972, 23.312], [9.565, 7.46, 20.797], [5.484, 2.724, 18.993], [5.43, 0.888, 20.242], [4.166, 6.737, 18.429], [5.968, 7.986, 18.753], [3.548, 4.866, 21.26], [1.6, 3.688, 19.716], [5.336, 7.559, 24.414], [1.835, 2.31, 24.416], [0.084, 8.855, 24.792], [5.789, 8.259, 20.802], [5.371, 0.17, 18.387], [6.719, 10.003, 21.082], [8.835, 0.834, 23.026], [8.47, 2.922, 20.757], [5.334, 8.807, 22.829], [2.513, 9.052, 20.048], [1.698, 0.482, 19.918], [5.336, 6.084, 23.024], [0.032, 0.379, 17.484], [7.083, 8.856, 24.788], [9.852, 9.394, 20.435], [7.085, 3.606, 24.79], [2.388, 5.888, 18.45], [0.082, 3.606, 24.787], [0.085, 4.974, 23.313], [8.836, 7.559, 24.417], [8.836, 6.086, 23.026], [0.008, 5.447, 21.233], [5.216, 9.16, 17.106], [10.445, 4.73, 17.14], [8.328, 1.458, 19.26], [1.524, 8.808, 15.843], [2.964, 1.834, 17.19], [6.935, 5.755, 15.09], [3.137, 5.417, 14.659], [4.819, 1.297, 10.082], [2.404, 0.997, 12.294], [6.596, 9.541, 15.604], [7.15, 2.734, 17.589], [1.165, 7.571, 20.347], [8.915, 0.847, 14.98], [4.174, 10.008, 15.463]]}, "structure_after_r2SCAN": {"cell_angstrom": [10.5, 10.5, 30.0], "elements": "O O O O O O Si O Si Si Si O O O O O Si Si Si O O O O O O Si Si Si O O O Si O O O O Si O O O O Si O O O O Si Si O O Si Si O O Si O O O O O Si Si Si Si O O O Si O O O Si O O Hf O O Hf Hf Hf O O O Hf O O O O Hf O O O Hf O O Hf O O O O Hf O Hf O O Hf O O O O O O Hf Hf Hf O Hf Hf O O O Hf Hf O Hf O O O Hf O Hf O O O O O O O O Hf Hf O O Hf Cs O Cs Cs Pb Cs O Cs O Pb O Cs O", "tags": "0100011001001011101011011001110111101000011011110111000011000001101010102222111211211221221221212221112212222111221111111222111212112121212222111111111111111", "positions_angstrom": [[2.609, 7.785, 8.195], [4.358, 7.818, 11.261], [5.663, 5.964, 8.412], [4.306, 8.141, 6.246], [8.296, 1.01, 6.083], [7.105, 7.628, 11.874], [8.791, 2.18, 10.847], [8.242, 5.737, 7.407], [5.286, 4.387, 8.345], [9.07, 4.253, 12.918], [10.488, 8.053, 6.36], [6.395, 3.799, 7.336], [7.222, 1.969, 10.606], [2.153, 3.563, 5.626], [5.409, 3.792, 9.831], [1.236, 9.944, 9.303], [0.652, 5.75, 11.456], [8.825, 5.439, 5.92], [1.315, 8.336, 8.976], [3.838, 4.085, 7.683], [5.754, 3.803, 14.729], [2.13, 6.174, 12.052], [0.274, 1.742, 5.916], [9.005, 2.696, 12.362], [5.558, 9.494, 12.898], [6.728, 1.001, 6.413], [0.624, 3.317, 6.161], [5.59, 10.118, 14.408], [7.847, 6.723, 9.659], [9.671, 0.794, 10.663], [6.477, 1.127, 8.041], [5.719, 0.182, 9.228], [0.116, 4.703, 12.586], [6.304, 9.624, 10.358], [3.567, 2.406, 14.228], [6.797, 8.0, 7.43], [0.403, 3.541, 9.294], [1.538, 8.068, 5.842], [9.853, 0.628, 8.111], [2.889, 5.972, 6.171], [6.051, 10.086, 5.989], [2.719, 7.718, 11.708], [1.138, 2.085, 9.591], [4.785, 4.361, 5.266], [5.281, 2.804, 12.261], [0.904, 4.86, 10.082], [5.11, 2.58, 13.924], [0.251, 0.709, 9.426], [9.567, 6.902, 5.622], [9.358, 3.256, 9.755], [5.797, 8.609, 11.573], [8.213, 6.598, 11.221], [9.976, 4.324, 5.591], [4.895, 9.647, 8.311], [7.15, 6.618, 8.224], [6.222, 2.207, 5.429], [2.38, 8.711, 12.855], [9.857, 6.813, 11.327], [7.487, 4.775, 5.157], [0.604, 3.731, 7.715], [3.409, 4.463, 6.149], [5.507, 8.925, 6.992], [6.265, 3.812, 5.716], [5.686, 2.502, 10.762], [1.63, 7.773, 10.431], [0.049, 7.833, 8.012], [8.761, 4.359, 14.45], [2.859, 7.511, 6.611], [8.045, 5.14, 11.944], [9.984, 9.557, 6.011], [5.984, 1.194, 14.223], [9.77, 0.587, 6.504], [8.967, 3.285, 22.507], [1.974, 8.536, 22.514], [7.218, 9.95, 22.992], [3.718, 0.89, 24.521], [7.35, 5.159, 16.974], [2.009, 5.353, 20.049], [2.009, 2.018, 20.654], [5.469, 2.037, 24.095], [5.513, 5.15, 19.023], [7.258, 4.434, 20.84], [3.723, 8.581, 24.472], [10.23, 0.245, 19.071], [4.116, 9.747, 20.784], [1.971, 5.814, 22.704], [7.22, 6.141, 24.516], [9.277, 6.681, 18.752], [7.219, 4.7, 22.991], [1.97, 3.286, 22.51], [6.843, 1.941, 20.883], [5.472, 3.283, 22.508], [3.719, 9.949, 22.996], [7.56, 6.972, 20.643], [8.969, 8.534, 22.51], [7.576, 5.605, 18.898], [0.221, 6.14, 24.519], [5.468, 0.562, 22.707], [7.22, 0.891, 24.517], [4.783, 6.985, 16.276], [5.396, 3.589, 20.365], [3.419, 8.563, 17.96], [8.968, 2.038, 24.092], [3.721, 3.332, 24.466], [3.971, 7.196, 20.122], [1.972, 7.285, 24.096], [1.97, 0.564, 22.706], [0.219, 0.892, 24.519], [3.721, 6.139, 24.517], [4.033, 1.91, 20.59], [8.606, 3.838, 18.797], [10.46, 1.733, 20.65], [0.22, 9.951, 22.995], [3.72, 4.7, 22.99], [9.714, 7.237, 20.549], [5.647, 2.486, 18.696], [5.581, 0.646, 19.978], [4.308, 6.487, 18.138], [6.106, 7.734, 18.468], [3.667, 4.6, 20.94], [1.721, 3.428, 19.399], [5.47, 7.286, 24.092], [1.97, 2.037, 24.094], [0.219, 8.582, 24.47], [5.911, 8.004, 20.51], [5.523, -0.08, 18.139], [6.859, 9.739, 20.783], [8.97, 0.561, 22.704], [8.62, 2.682, 20.433], [5.468, 8.534, 22.508], [2.632, 8.8, 19.762], [1.851, 0.244, 19.605], [5.47, 5.812, 22.702], [0.164, 0.063, 17.225], [7.217, 8.583, 24.467], [10.089, 9.188, 20.283], [7.22, 3.334, 24.468], [2.549, 5.622, 18.12], [0.217, 3.333, 24.466], [0.219, 4.701, 22.992], [8.97, 7.286, 24.095], [8.97, 5.813, 22.705], [0.135, 5.2, 20.914], [5.334, 8.937, 16.871], [10.5, 4.646, 16.854], [8.5, 1.237, 18.948], [1.584, 8.562, 15.666], [3.095, 1.672, 17.026], [6.857, 5.718, 14.963], [3.044, 5.175, 14.62], [4.846, 1.254, 10.092], [2.432, 0.936, 12.214], [6.701, 9.391, 15.365], [7.299, 2.585, 17.264], [1.291, 7.299, 19.994], [9.108, 0.498, 14.76], [4.265, 9.89, 15.312]]}, "run_times": ["melt and quench of 2 cells with the learned potential PET-MAD, 64 runs (157 atoms): 2,016 to 4,639 s each on 4 vCPUs (AMD EPYC, Intel Xeon).", "r²SCAN relaxation, 127 runs (157 atoms): 111 to 1,214 s each on 16 vCPUs (AMD EPYC, Intel Xeon).", "HSE06 single point, 4 runs (157 atoms): 427 to 659 s each on 16 vCPUs (AMD EPYC)."]}